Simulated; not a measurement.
{"formula": "CaYAgSe3", "space_group": "P2_1/m", "property": "band gap under pressure", "method": {"name": "r²SCAN+rVV10, from cells of slightly less and more volume with the shape and atoms relaxed, at 0 K", "program": "dft", "known_error": "In our tests of r²SCAN on nine mostly stiff crystals without moments, the gap's dE/d ln V was on average 1.0 eV from the measured one and its dE/dP 7 meV per GPa, though a soft crystal's error per GPa can be many times that."}, "notes": ["The remaining notes are on the crystal's structure and ground state.", "r²SCAN+rVV10 puts Cu's and Ag's filled d levels too high, so such a compound's gap is typically 0.6 to 1.1 eV too narrow, and can close."], "values": {"gap_slope_with_pressure_meV_per_GPa": -39.0, "gap_slope_with_log_volume_eV": 2.02, "least_direct_gap_slope_with_log_volume_eV": 1.66, "hydrostatic_bulk_modulus_GPa": 51.9}, "structure": {"cell": {"a": 8.115, "b": 4.059, "c": 9.175, "beta": 103.33}, "sites": [["Ag", "2e", 0.0929, 0.25, 0.0829], ["Ca", "2e", 0.1997, 0.25, 0.7479], ["Y", "2e", 0.6772, 0.25, 0.6696], ["Se", "2e", 0.0844, 0.25, 0.3666], ["Se", "2e", 0.5744, 0.25, 0.3464], ["Se", "2e", 0.7276, 0.25, 0.9904]], "relaxed_in": "r²SCAN+rVV10", "starting_structure": "a calculated one from the Alexandria database"}, "ground_state": {"method": "r²SCAN+rVV10", "program": "dft", "energy_above_hull_meV_per_atom": 36, "band_gap_eV": 1.07, "magnetic_order": "none"}, "notes_on_the_results": {"notes": ["With 2% less and more volume (steps of 0.02 in ln V), and the shape and atoms relaxed, the pressure changes by +1.08 and −1.00 GPa, which is a bulk modulus of 51.9 GPa. Each 1% of volume changes a by 0.58%, b by 0.26% and c by 0.15%, and the angles too.", "The r²SCAN+rVV10 gap changes by −40 meV when squeezed and by +41 meV when stretched, so dE/d ln V is 2.02 eV and dE/dP is −39.0 meV per GPa.", "The least direct gap changes by −32 meV when squeezed and by +34 meV when stretched, so its dE/d ln V is 1.66 eV and its dE/dP is −32.1 meV per GPa."]}, "run_times": {"this_property": ["r²SCAN+rVV10 relaxation in a fixed cell, 9 runs (12 atoms, 144 k-points): from 17 s (2 steps) to 29 s (5 steps) on 16 vCPUs (AMD EPYC), summing to 3.5 min.", "r²SCAN+rVV10 single point with band energies, 3 runs (12 atoms, 36 k-points, bands at 46 k-points): 9 s each on 16 vCPUs (AMD EPYC), summing to 27 s.", "Together these used 63 vCPU-minutes."]}}